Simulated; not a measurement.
{"reaction": "AlMeCl2(NCMe) → AlMeCl2 + MeCN", "what": "Loss of NCMe from (acetonitrile)dichloro(methyl)aluminium as a neutral molecule, in the gas", "ligands": {"Me": "methyl", "NCMe": "acetonitrile"}, "about": "Each species is calculated as one uncharged molecule in vacuum, in its lowest form found, whatever its form in a real solid, liquid or vapour. Molecules are chosen to fill series, and some have never been made.", "series": ["Loss of L from AlMeCl2L as a neutral molecule, in the gas"], "method": {"program": "The DFT code, in Gaussian basis sets, with all electrons and scalar relativity (X2C).", "structures": "Shapes, conformers and spins were searched with the learned potential OrbMol-v2. The lowest few of each spin were then relaxed in PBE0-D3(BJ), which also gave the harmonic vibrations. That used x2c-TZVPPall on C and H, and the energies' basis on other atoms.", "energies": "Single points on those structures, each with a search for lower electronic states, in x2c-TZVPPall (quadruple zeta from K on) with added diffuse functions, and with no counterpoise correction. Open shells are unrestricted, and so is a singlet where that lowers it. Each species has the spin that is lowest in ωB97M-V, which is the main method. ωB97M(2) is a double hybrid.", "CCSD(T)": "On restricted Hartree–Fock orbitals, in x2c-TZVPPall, plus MP2's change on going to x2c-QZVPPall with added diffuse functions. Hf to Hg instead have cc-pwCVTZ-PP and cc-pwCVQZ-PP, with core potentials. The valence is correlated, with any shells just under it, and the rest is frozen. It isn't extrapolated to a complete basis.", "thermal_terms": "An ideal gas at 1 bar, of rigid rotors with PBE0-D3(BJ)'s unscaled harmonic vibrations. The entropy of modes under about 100 cm⁻¹ is damped by Grimme's formula. Only one conformer counts, so entropies and free energies of floppy molecules are rough. All the methods share these terms, and the spin–orbit shift.", "charges_and_bond_orders": "Intrinsic charges and spin populations come from the DFT code's own form of intrinsic atomic orbitals, and bond orders are Wiberg–Mayer indices in similar orbitals.", "spin_orbit_coupling": "Only degenerate radicals' first-order lowering is counted, from their PBE0 orbitals, or for a free atom from the DFT code's built-in PBE atom."}, "check_against_measurements": "On 25 measured binding enthalpies of neutral ligands (mostly CO on transition metals, and amines and ethers on group 13), ωB97M-V is off by a mean of 13 kJ/mol (12%), and misses the marks that were set beforehand. Its changes between like molecules are 52% off, and 23 of the 27 clear ones have the right sign. The other methods' mean errors are PBE0-D3(BJ) 14% (a miss), r²SCAN-D4 17% (a miss), ωB97M(2) 27% (a miss), CCSD(T) 9.9% on 18. CCSD(T)'s leaves out 2 cases with a free Cu atom or opposed spins, withheld by a rule made after this check showed that such values can be far off.", "check_of_the_search": "Of 139 random reactions that were searched again, with 2.5 times the effort and other random starts, 0 of 263 species and 2 of 32 saddles came out over 4 kJ/mol lower. The largest fall in a barrier was 41 kJ/mol (13%). The reaction enthalpies moved by a mean of 0.1 kJ/mol (0.04%). That leaves out 1 whose repeat hadn't ended.", "products_less_reactants": {"enthalpy_at_298_K_kJ_per_mol": {"ωB97M-V": 96.2, "PBE0-D3(BJ)": 99.9, "r²SCAN-D4": 102.3, "ωB97M(2)": 96.6, "CCSD(T)": 96.5}, "agreement": "The 5 values agree on its sign. They span 6 kJ/mol, or 6% of ωB97M-V's.", "its_parts_kJ_per_mol": {"ωB97M-V electronic energy": 102.0, "spin–orbit shift": 0.0, "PBE0-D3(BJ) zero-point energy": -5.2, "heating to 298 K": -0.6}, "PBE0-D3(BJ)_entropy_at_298_K_J_per_mol_K": 142, "ωB97M-V_Gibbs_energy_at_1_bar_kJ_per_mol": {"298 K": 54, "500 K": 23, "700 K": -7}, "D3(BJ)_dispersion's_part_of_PBE0's_value_kJ_per_mol": 9.0}, "the_broken_bond_in_PBE0-D3(BJ)": {"ligand": "NCMe", "distances_Å": {"Al–N": 2.002}, "bond_order": 0.42, "relaxed_force_constant_N_per_m": 112, "ligand's_intrinsic_charge_e": 0.25, "ligand's_Bader_charge_e": 0.01, "electronic_energy_to_part_the_unrelaxed_fragments_kJ_per_mol": 131, "their_relaxation_afterwards_kJ_per_mol": {"the rest": -25, "the ligand": -1}}, "ceilings_on_the_rate": {"method": "A rough ceiling, as no path was searched: the equilibrium constant, times the rate at which the two products would rejoin if every collision of hard spheres 5 Å across did so, and at most kT/h. A barrier to rejoining, a change of spin or the need to line up makes the real rate lower, perhaps by powers of ten. It's the forward rate alone, in the high-pressure limit, so a small molecule at a reactor's pressure can be far slower, and a surface far faster. The rates aren't checked against measurements, and an error of 10 kJ/mol changes one 8-fold at 300 °C. The methods share their entropies, whose error can be tenfold too, and isn't in the spread.", "200 °C": {"log10_of_the_rate_per_s": {"ωB97M-V": 6.9, "PBE0-D3(BJ)": 6.4, "r²SCAN-D4": 6.2, "ωB97M(2)": 6.8, "CCSD(T)": 6.8}, "spread_across_methods_in_powers_of_ten": 0.7, "in_ωB97M-V": {"set_by": "the products' parting", "ΔH_kJ_per_mol": 94, "log10_of_the_prefactor_of_exp(−ΔH/RT)_per_s": 17.2}}, "300 °C": {"log10_of_the_rate_per_s": {"ωB97M-V": 8.7, "PBE0-D3(BJ)": 8.4, "r²SCAN-D4": 8.2, "ωB97M(2)": 8.7, "CCSD(T)": 8.7}, "spread_across_methods_in_powers_of_ten": 0.6, "in_ωB97M-V": {"set_by": "the products' parting", "ΔH_kJ_per_mol": 92, "log10_of_the_prefactor_of_exp(−ΔH/RT)_per_s": 17.1}}, "400 °C": {"log10_of_the_rate_per_s": {"ωB97M-V": 10.0, "PBE0-D3(BJ)": 9.7, "r²SCAN-D4": 9.5, "ωB97M(2)": 10.0, "CCSD(T)": 10.0}, "spread_across_methods_in_powers_of_ten": 0.5, "in_ωB97M-V": {"set_by": "the products' parting", "ΔH_kJ_per_mol": 90, "log10_of_the_prefactor_of_exp(−ΔH/RT)_per_s": 17.0}}}, "species": [{"species": "AlMeCl2(NCMe)", "name": "(acetonitrile)dichloro(methyl)aluminium", "formula": "C3H6AlCl2N", "spin": "singlet", "starts_relaxed": {"by the learned potential": 48, "by DFT, until clearly higher": 1}, "in_PBE0-D3(BJ)": {"bonds_to_the_centre": [{"ligand": "Me", "count": 1, "distances_Å": {"Al–C": 1.94}, "bond_order": 0.79, "relaxed_force_constant_N_per_m": 240, "ligand's_intrinsic_charge_e": -0.4}, {"ligand": "Cl", "count": 2, "distances_Å": {"Al–Cl": 2.132}, "bond_order": 0.83, "relaxed_force_constant_N_per_m": 214, "ligand's_intrinsic_charge_e": -0.43}, {"ligand": "NCMe", "count": 1, "distances_Å": {"Al–N": 2.002}, "bond_order": 0.42, "relaxed_force_constant_N_per_m": 112, "ligand's_intrinsic_charge_e": 0.25}], "angles_degrees": {"C–Al–Cl": [118], "C–Al–N": [105], "Cl–Al–Cl": [114], "Cl–Al–N": [99]}, "centre's_charge_e": {"intrinsic": 1.02, "Bader": 2.41}, "dipole_moment_D": 9.35, "highest_filled_level_eV": -7.65, "orbital_gap_eV": 6.43, "zero_point_energy_kJ_per_mol": 226.1, "entropy_at_298_K_J_per_mol_K": 443, "strongest_harmonic_infrared_bands_[cm⁻¹,km/mol]": [[518, 116], [668, 71], [681, 93], [694, 103], [2449, 113]], "atoms_Å": "Al 0.000 0.000 0.000; C 0.118 -1.058 1.622; H -0.111 -0.466 2.512; H -0.561 -1.914 1.596; H 1.130 -1.452 1.748; Cl 0.069 -1.028 -1.866; Cl 0.974 1.896 -0.026; C -4.294 1.555 -0.348; C -2.959 1.039 -0.192; N -1.897 0.635 -0.077; H -4.694 1.236 -1.311; H -4.930 1.177 0.453; H -4.268 2.644 -0.309"}}, {"species": "AlMeCl2", "name": "dichloro(methyl)aluminium", "formula": "CH3AlCl2", "spin": "singlet", "starts_relaxed": {"by the learned potential": 24, "by DFT, until clearly higher": 3}, "in_PBE0-D3(BJ)": {"bonds_to_the_centre": [{"ligand": "Me", "count": 1, "distances_Å": {"Al–C": 1.927}, "bond_order": 0.84, "relaxed_force_constant_N_per_m": 249, "ligand's_intrinsic_charge_e": -0.35}, {"ligand": "Cl", "count": 2, "distances_Å": {"Al–Cl": 2.09}, "bond_order": 0.95, "relaxed_force_constant_N_per_m": 259, "ligand's_intrinsic_charge_e": -0.37}], "angles_degrees": {"C–Al–Cl": [121, 122], "Cl–Al–Cl": [116]}, "centre's_charge_e": {"intrinsic": 1.09, "Bader": 2.35}, "dipole_moment_D": 2.06, "highest_filled_level_eV": -8.89, "orbital_gap_eV": 7.95, "zero_point_energy_kJ_per_mol": 101.7, "entropy_at_298_K_J_per_mol_K": 343, "strongest_harmonic_infrared_bands_[cm⁻¹,km/mol]": [[421, 20], [569, 106], [664, 36], [701, 89], [720, 125]], "atoms_Å": "Al 0.000 0.000 0.000; C -1.059 0.596 1.495; H -0.999 -0.094 2.337; H -2.108 0.681 1.201; H -0.736 1.586 1.824; Cl 0.456 1.287 -1.582; Cl 0.739 -1.949 -0.143"}}, {"species": "MeCN", "name": "acetonitrile", "formula": "C2H3N", "smiles": "CC#N", "spin": "singlet"}], "run_times": ["search over shapes, conformers and spins, with the learned potential OrbMol-v2, 3 runs (6 to 13 atoms): 12 to 91 s each on 4 vCPUs (AMD EPYC).", "PBE0-D3(BJ) relaxations and vibrations, in the DFT code (13 atoms): 116 s on 8 vCPUs (AMD EPYC).", "single points in four functionals, with PBE0's charges and bond orders, in the DFT code (13 atoms): 71 s on 8 vCPUs (AMD EPYC).", "PBE0-D3(BJ) relaxations and vibrations, in the DFT code, 2 runs (6 to 7 atoms): 22 to 74 s each on 4 vCPUs (AMD EPYC).", "single points in four functionals, with PBE0's charges and bond orders, in the DFT code, 2 runs (6 to 7 atoms): 14 to 30 s each on 4 vCPUs (AMD EPYC).", "CCSD(T) in a triple-zeta basis, and MP2 in a quadruple-zeta one, in the DFT code (13 atoms): 71 s on 16 vCPUs (AMD EPYC).", "CCSD(T) in a triple-zeta basis, and MP2 in a quadruple-zeta one, in the DFT code (7 atoms): 20 s on 8 vCPUs (AMD EPYC).", "CCSD(T) in a triple-zeta basis, and MP2 in a quadruple-zeta one, in the DFT code (6 atoms): 6 s on 4 vCPUs (AMD EPYC).", "PBE0-D3(BJ) single points of the two unrelaxed fragments, in the DFT code (7 atoms): 9 s on 4 vCPUs (AMD EPYC)."]}